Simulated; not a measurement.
{"formula": "AgCo2Te4", "space_group": "Fd-3m", "property": "magnetic ground state among collinear orders", "method": {"name": "r²SCAN", "program": "dft", "known_error": "On metals of V to Ni other than oxides and halides in our tests, it told rightly whether a magnet has a net moment or is an antiferromagnet in 82 of 96, made strong magnets' net moments 14% too large on average, and gave moments to 13 of 22 that have no magnetic order. Its competing phases and elements may have used any of our builds. Put on one zero, their energies agreed within 0.13 meV per atom in nine of ten, but about one magnetic run in fifty ended in another state."}, "notes": ["The values leave out spin–orbit coupling.", "r²SCAN puts the magnetic metals Cr, Fe and Co too low in energy beside many of their compounds, so this crystal's energy above the hull may be too high."], "structure": {"origin_choice": 2, "cell": {"a": 10.962}, "sites": [["Ag", "8a", 0.125, 0.125, 0.125], ["Co", "16d", 0.5, 0.5, 0.5], ["Te", "32e", 0.267, 0.267, 0.267]], "relaxed_in": "r²SCAN", "starting_structure": "a calculated one, made by putting other elements into a structure from the Materials Project or the Crystallography Open Database and relaxing it with the learned potential PET-OMat"}, "values": {"magnetic_order": "none", "kind_of_order_is_decided_in_this_method": true, "net_moment_μB_per_formula_unit": 0.0}, "ground_state": {"method": "r²SCAN", "program": "dft", "energy_above_hull_meV_per_atom": 10}, "notes_on_the_results": {"notes": ["No lower state came from starting with parallel or opposed spins."]}}